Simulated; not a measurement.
{"material": "amorphous Ho₀.₇Al₀.₃O₁.₅ on GaN", "family": "amorphous insulators on GaN and silicon carbide", "design": {"channel": "GaN", "host": "Ho", "guest": "Al", "share": 0.3, "nitrogen": 0}, "what": "one periodic stack of amorphous Ho₀.₇Al₀.₃O₁.₅ and GaN(0001), with two interfaces", "formula": "Al13Ga120Ho31H18N120O75", "method": "Quenched from the melt with the learned potential PET-MAD, and partly relaxed in r²SCAN (our DFT code) with the channel's inner planes held. The barriers use this stack's line-up, HSE06 edges for the channel, and dielectric-dependent PBE0 edges for the vibrating glass. The channel is two mirrored halves, whose backs are capped with hydrogen and face each other across a gap.", "check_against_measurements": {"summary": "Barriers for holes were compared with 18 photoemission values from three groups, mostly of simple oxides on GaN. A change of insulator within one group's values was 0.63 eV off, against 1.03 eV for predicting no change, but among the metal oxides alone it was hardly better than predicting no change. Barriers for electrons failed the same check (1.6 eV off, no better than no change), and oxynitrides, the interface's own dipole and the other properties are unchecked.", "properties": {"barrier for holes": {"bar": "missed, with an error in a change of 0.63 eV, where 0.5 was allowed and predicting no change gives 1.03", "least_change_taken_as_resolved": "0.65 eV"}}, "failed": {"barrier for electrons": "an error in a change of 1.63 eV, against a bar of 0.50 and 1.60 for predicting no change"}}, "known_limit": "Against 12 measured cases on GaN and SiC, ten of this method's conduction edges were within about 0.8 eV, as often high as low. MgO's was about 3 eV too low, and that of an oxide of Al and Ti 1.5 eV too high. So a change in the barrier for electrons between insulators was no better than predicting none. Where our DFT code holds a lanthanide's 4f shell in the core, it uses pslibrary's PAW files with an added f projector. That projector was set by agreement with VASP, so a repeat in VASP isn't wholly independent.", "caveats": ["The learned potential treated Ho as Y. DFT has Ho with its 4f shell in the core, so the edges leave out any 4f levels.", "By our own rule, a cell is partly crystallised if its cations' strongest Bragg peak is over half a perfect crystal's. Glassy ones have 0.15 to 0.4 of it, and some lie between.", "The hybrid's gaps of these glasses can miss those of real films by about 2 eV either way. Silica's is 9.9 eV against a measured 8.9 (Afanas'ev and Stesmans, 2000), and MgO's barriers on GaN are 2.3 eV for holes and 0.1 for electrons, against a measured 1.2 and 2.8 (Supardan and colleagues, 2019)."], "quench_ps": 13.8, "partly_crystallised": false, "strongest_bragg_peak_of_the_cations": 0.281, "barriers_ev": {"electrons": 1.719, "holes": 1.194}, "r2scan_gap_at_one_k_point_ev": 2.285, "largest_force_left_ev_angstrom": 0.057, "structure_from_learned_potential": {"lattice_angstrom": [[9.567, 5.524, 0.0], [-9.567, 5.524, 0.0], [0.0, 0.0, 45.721]], "sites_fractional": [["Ga", 0.0033, 0.4947, 0.6101], ["Ga", 0.1684, 0.8237, 0.616], ["Ga", 0.0036, 0.9945, 0.6151], ["Ga", 0.1694, 0.3312, 0.6146], ["Ga", 0.3377, 0.6654, 0.6129], ["Ga", 0.3348, 0.1618, 0.6162], ["Ga", 0.5007, 0.4938, 0.6106], ["Ga", 0.6711, 0.8353, 0.6106], ["Ga", 0.5023, 0.9998, 0.6168], ["Ga", 0.6693, 0.3304, 0.6127], ["Ga", 0.8351, 0.664, 0.611], ["Ga", 0.8338, 0.1618, 0.6155], ["N", 0.1714, 0.6633, 0.599], ["N", 0.3339, 0.9956, 0.6015], ["N", 0.1695, 0.163, 0.6011], ["N", 0.3335, 0.497, 0.5989], ["N", 0.5018, 0.835, 0.5998], ["N", 0.4998, 0.3259, 0.5997], ["N", 0.6678, 0.6647, 0.5984], ["N", 0.8402, 0.9991, 0.5996], ["N", 0.6686, 0.1631, 0.6003], ["N", 0.8347, 0.4966, 0.5981], ["N", 0.0051, 0.8305, 0.5999], ["N", 0.0006, 0.3253, 0.5996], ["Ga", 0.1678, 0.6674, 0.5566], ["Ga", 0.3337, 0.9996, 0.5582], ["Ga", 0.1674, 0.1661, 0.5578], ["Ga", 0.3324, 0.4995, 0.5565], ["Ga", 0.4997, 0.8343, 0.5569], ["Ga", 0.4994, 0.3312, 0.5568], ["Ga", 0.6669, 0.6665, 0.556], ["Ga", 0.8354, 0.0009, 0.5569], ["Ga", 0.6669, 0.1654, 0.5575], ["Ga", 0.833, 0.4993, 0.556], ["Ga", 0.0017, 0.834, 0.5572], ["Ga", 0.9999, 0.3311, 0.5569], ["N", 0.0, 0.5, 0.5429], ["N", 0.1667, 0.8333, 0.5429], ["N", 0.0, 0.0, 0.5429], ["N", 0.1667, 0.3333, 0.5429], ["N", 0.3333, 0.6667, 0.5429], ["N", 0.3333, 0.1667, 0.5429], ["N", 0.5, 0.5, 0.5429], ["N", 0.6667, 0.8333, 0.5429], ["N", 0.5, 0.0, 0.5429], ["N", 0.6667, 0.3333, 0.5429], ["N", 0.8333, 0.6667, 0.5429], ["N", 0.8333, 0.1667, 0.5429], ["Ga", 0.0, 0.5, 0.5001], ["Ga", 0.1667, 0.8333, 0.5001], ["Ga", 0.0, 0.0, 0.5001], ["Ga", 0.1667, 0.3333, 0.5001], ["Ga", 0.3333, 0.6667, 0.5001], ["Ga", 0.3333, 0.1667, 0.5001], ["Ga", 0.5, 0.5, 0.5001], ["Ga", 0.6667, 0.8333, 0.5001], ["Ga", 0.5, 0.0, 0.5001], ["Ga", 0.6667, 0.3333, 0.5001], ["Ga", 0.8333, 0.6667, 0.5001], ["Ga", 0.8333, 0.1667, 0.5001], ["N", 0.1667, 0.6667, 0.4861], ["N", 0.3333, 1.0, 0.4861], ["N", 0.1667, 0.1667, 0.4861], ["N", 0.3333, 0.5, 0.4861], ["N", 0.5, 0.8333, 0.4861], ["N", 0.5, 0.3333, 0.4861], ["N", 0.6667, 0.6667, 0.4861], ["N", 0.8333, 1.0, 0.4861], ["N", 0.6667, 0.1667, 0.4861], ["N", 0.8333, 0.5, 0.4861], ["N", 0.0, 0.8333, 0.4861], ["N", 1.0, 0.3333, 0.4861], ["Ga", 0.1667, 0.6667, 0.4433], ["Ga", 0.3333, 1.0, 0.4433], ["Ga", 0.1667, 0.1667, 0.4433], ["Ga", 0.3333, 0.5, 0.4433], ["Ga", 0.5, 0.8333, 0.4433], ["Ga", 0.5, 0.3333, 0.4433], ["Ga", 0.6667, 0.6667, 0.4433], ["Ga", 0.8333, 1.0, 0.4433], ["Ga", 0.6667, 0.1667, 0.4433], ["Ga", 0.8333, 0.5, 0.4433], ["Ga", 0.0, 0.8333, 0.4433], ["Ga", 1.0, 0.3333, 0.4433], ["N", 0.0, 0.5, 0.4293], ["N", 0.1667, 0.8333, 0.4293], ["N", 0.0, 0.0, 0.4293], ["N", 0.1667, 0.3333, 0.4293], ["N", 0.3333, 0.6667, 0.4293], ["N", 0.3333, 0.1667, 0.4293], ["N", 0.5, 0.5, 0.4293], ["N", 0.6667, 0.8333, 0.4293], ["N", 0.5, 0.0, 0.4293], ["N", 0.6667, 0.3333, 0.4293], ["N", 0.8333, 0.6667, 0.4293], ["N", 0.8333, 0.1667, 0.4293], ["Ga", 0.0, 0.5, 0.3864], ["Ga", 0.1667, 0.8333, 0.3864], ["Ga", 0.0, 0.0, 0.3864], ["Ga", 0.1667, 0.3333, 0.3864], ["Ga", 0.3333, 0.6667, 0.3864], ["Ga", 0.3333, 0.1667, 0.3864], ["Ga", 0.5, 0.5, 0.3864], ["Ga", 0.6667, 0.8333, 0.3864], ["Ga", 0.5, 0.0, 0.3864], ["Ga", 0.6667, 0.3333, 0.3864], ["Ga", 0.8333, 0.6667, 0.3864], ["Ga", 0.8333, 0.1667, 0.3864], ["N", 0.1667, 0.6667, 0.3724], ["N", 0.3333, 1.0, 0.3724], ["N", 0.1667, 0.1667, 0.3724], ["N", 0.3333, 0.5, 0.3724], ["N", 0.5, 0.8333, 0.3724], ["N", 0.5, 0.3333, 0.3724], ["N", 0.6667, 0.6667, 0.3724], ["N", 0.8333, 1.0, 0.3724], ["N", 0.6667, 0.1667, 0.3724], ["N", 0.8333, 0.5, 0.3724], ["N", 0.0, 0.8333, 0.3724], ["N", 1.0, 0.3333, 0.3724], ["H", 0.3333, 1.0, 0.3501], ["H", 0.1667, 0.1667, 0.3501], ["H", 0.3333, 0.5, 0.3501], ["H", 0.5, 0.8333, 0.3501], ["H", 0.6667, 0.6667, 0.3501], ["H", 0.6667, 0.1667, 0.3501], ["H", 0.8333, 0.5, 0.3501], ["H", 0.0, 0.8333, 0.3501], ["H", 1.0, 0.3333, 0.3501], ["Ga", 0.0004, 0.5029, 0.9967], ["Ga", 0.1724, 0.8346, 0.0005], ["Ga", 0.9986, 0.0044, 0.0016], ["Ga", 0.1636, 0.3364, 0.002], ["Ga", 0.3354, 0.6684, 0.9996], ["Ga", 0.3301, 0.1666, 0.9976], ["Ga", 0.5009, 0.5007, 0.0021], ["Ga", 0.6651, 0.8365, 0.0006], ["Ga", 0.5007, 0.0063, 0.9995], ["Ga", 0.6667, 0.3386, 0.9992], ["Ga", 0.8355, 0.6724, 0.0004], ["Ga", 0.8273, 0.1756, 0.0024], ["N", 0.1676, 0.6654, 0.0135], ["N", 0.3345, 0.0045, 0.0139], ["N", 0.1658, 0.1692, 0.0138], ["N", 0.3333, 0.5027, 0.0147], ["N", 0.4987, 0.8365, 0.0132], ["N", 0.4975, 0.3314, 0.0137], ["N", 0.6677, 0.6705, 0.0143], ["N", 0.8317, 0.0058, 0.0139], ["N", 0.6616, 0.1721, 0.0154], ["N", 0.8347, 0.5045, 0.0128], ["N", 0.0038, 0.8385, 0.0137], ["N", 0.9988, 0.3391, 0.0146], ["Ga", 0.1664, 0.6656, 0.0563], ["Ga", 0.334, 0.0012, 0.0565], ["Ga", 0.1676, 0.1671, 0.0568], ["Ga", 0.3334, 0.5008, 0.0572], ["Ga", 0.4994, 0.8338, 0.0565], ["Ga", 0.4996, 0.3319, 0.0565], ["Ga", 0.6671, 0.6671, 0.0571], ["Ga", 0.8331, 0.0008, 0.057], ["Ga", 0.6653, 0.1673, 0.0573], ["Ga", 0.8338, 0.5, 0.0561], ["Ga", 0.0009, 0.8338, 0.0568], ["Ga", 1.0, 0.335, 0.057], ["N", 0.0, 0.5, 0.0708], ["N", 0.1667, 0.8333, 0.0708], ["N", 0.0, 0.0, 0.0708], ["N", 0.1667, 0.3333, 0.0708], ["N", 0.3333, 0.6667, 0.0708], ["N", 0.3333, 0.1667, 0.0708], ["N", 0.5, 0.5, 0.0708], ["N", 0.6667, 0.8333, 0.0708], ["N", 0.5, 0.0, 0.0708], ["N", 0.6667, 0.3333, 0.0708], ["N", 0.8333, 0.6667, 0.0708], ["N", 0.8333, 0.1667, 0.0708], ["Ga", 0.0, 0.5, 0.1136], ["Ga", 0.1667, 0.8333, 0.1136], ["Ga", 0.0, 0.0, 0.1136], ["Ga", 0.1667, 0.3333, 0.1136], ["Ga", 0.3333, 0.6667, 0.1136], ["Ga", 0.3333, 0.1667, 0.1136], ["Ga", 0.5, 0.5, 0.1136], ["Ga", 0.6667, 0.8333, 0.1136], ["Ga", 0.5, 0.0, 0.1136], ["Ga", 0.6667, 0.3333, 0.1136], ["Ga", 0.8333, 0.6667, 0.1136], ["Ga", 0.8333, 0.1667, 0.1136], ["N", 0.1667, 0.6667, 0.1276], ["N", 0.3333, 1.0, 0.1276], ["N", 0.1667, 0.1667, 0.1276], ["N", 0.3333, 0.5, 0.1276], ["N", 0.5, 0.8333, 0.1276], ["N", 0.5, 0.3333, 0.1276], ["N", 0.6667, 0.6667, 0.1276], ["N", 0.8333, 1.0, 0.1276], ["N", 0.6667, 0.1667, 0.1276], ["N", 0.8333, 0.5, 0.1276], ["N", 0.0, 0.8333, 0.1276], ["N", 1.0, 0.3333, 0.1276], ["Ga", 0.1667, 0.6667, 0.1704], ["Ga", 0.3333, 1.0, 0.1704], ["Ga", 0.1667, 0.1667, 0.1704], ["Ga", 0.3333, 0.5, 0.1704], ["Ga", 0.5, 0.8333, 0.1704], ["Ga", 0.5, 0.3333, 0.1704], ["Ga", 0.6667, 0.6667, 0.1704], ["Ga", 0.8333, 1.0, 0.1704], ["Ga", 0.6667, 0.1667, 0.1704], ["Ga", 0.8333, 0.5, 0.1704], ["Ga", 0.0, 0.8333, 0.1704], ["Ga", 1.0, 0.3333, 0.1704], ["N", 0.0, 0.5, 0.1844], ["N", 0.1667, 0.8333, 0.1844], ["N", 0.0, 0.0, 0.1844], ["N", 0.1667, 0.3333, 0.1844], ["N", 0.3333, 0.6667, 0.1844], ["N", 0.3333, 0.1667, 0.1844], ["N", 0.5, 0.5, 0.1844], ["N", 0.6667, 0.8333, 0.1844], ["N", 0.5, 0.0, 0.1844], ["N", 0.6667, 0.3333, 0.1844], ["N", 0.8333, 0.6667, 0.1844], ["N", 0.8333, 0.1667, 0.1844], ["Ga", 0.0, 0.5, 0.2272], ["Ga", 0.1667, 0.8333, 0.2272], ["Ga", 0.0, 0.0, 0.2272], ["Ga", 0.1667, 0.3333, 0.2272], ["Ga", 0.3333, 0.6667, 0.2272], ["Ga", 0.3333, 0.1667, 0.2272], ["Ga", 0.5, 0.5, 0.2272], ["Ga", 0.6667, 0.8333, 0.2272], ["Ga", 0.5, 0.0, 0.2272], ["Ga", 0.6667, 0.3333, 0.2272], ["Ga", 0.8333, 0.6667, 0.2272], ["Ga", 0.8333, 0.1667, 0.2272], ["N", 0.1667, 0.6667, 0.2412], ["N", 0.3333, 1.0, 0.2412], ["N", 0.1667, 0.1667, 0.2412], ["N", 0.3333, 0.5, 0.2412], ["N", 0.5, 0.8333, 0.2412], ["N", 0.5, 0.3333, 0.2412], ["N", 0.6667, 0.6667, 0.2412], ["N", 0.8333, 1.0, 0.2412], ["N", 0.6667, 0.1667, 0.2412], ["N", 0.8333, 0.5, 0.2412], ["N", 0.0, 0.8333, 0.2412], ["N", 1.0, 0.3333, 0.2412], ["H", 0.3333, 1.0, 0.2635], ["H", 0.1667, 0.1667, 0.2635], ["H", 0.3333, 0.5, 0.2635], ["H", 0.5, 0.8333, 0.2635], ["H", 0.6667, 0.6667, 0.2635], ["H", 0.6667, 0.1667, 0.2635], ["H", 0.8333, 0.5, 0.2635], ["H", 0.0, 0.8333, 0.2635], ["H", 1.0, 0.3333, 0.2635], ["Ho", 0.2091, 0.3804, 0.8766], ["Al", 0.6572, 0.184, 0.9416], ["O", 0.3752, 0.8669, 0.9012], ["O", 0.3716, 0.8805, 0.7708], ["O", 0.1789, 0.1728, 0.7118], ["O", 0.1175, 0.189, 0.8361], ["Ho", 0.9756, 0.6485, 0.7427], ["O", 0.7273, 0.1019, 0.915], ["O", 0.5774, 0.4539, 0.8122], ["O", 0.4132, 0.2892, 0.8646], ["O", 0.4867, 0.3223, 0.7157], ["O", 0.0001, 0.6146, 0.7899], ["Ho", 0.4026, 0.0759, 0.8775], ["Ho", 0.8424, 0.5391, 0.9292], ["Ho", 0.1371, 0.9536, 0.9348], ["O", 0.8459, 0.5384, 0.8351], ["O", 0.823, 0.0594, 0.8437], ["O", 0.5339, 0.0258, 0.9599], ["Al", 0.18, 0.5108, 0.8189], ["Al", 0.8484, 0.5034, 0.6627], ["O", 0.7775, 0.785, 0.8505], ["Ho", 0.1692, 0.3443, 0.7463], ["O", 0.0068, 0.4103, 0.8366], ["Ho", 0.8122, 0.2224, 0.874], ["O", 0.0492, 0.8358, 0.8398], ["O", 0.1868, 0.7082, 0.7207], ["Ho", 0.3494, 0.3482, 0.6841], ["Ho", 0.3453, 0.1463, 0.7518], ["Al", 0.5148, 0.6593, 0.6624], ["O", 0.5118, 0.6366, 0.7581], ["Ho", 0.0037, 0.1622, 0.6817], ["O", 0.8885, 0.509, 0.6996], ["Al", 0.87, 0.3498, 0.7131], ["O", 0.3135, 0.5109, 0.71], ["O", 0.791, 0.2857, 0.801], ["O", 0.3128, 0.4963, 0.8365], ["O", 0.5494, 0.2009, 0.9126], ["O", 0.0359, 0.7196, 0.9087], ["O", 0.8526, 0.8643, 0.9082], ["Ho", 0.8675, 0.7177, 0.8074], ["O", 0.3571, 0.0072, 0.7152], ["O", 0.7908, 0.6535, 0.7605], ["O", 0.6202, 0.207, 0.8523], ["O", 0.0051, 0.9779, 0.6564], ["Al", 0.4684, 0.6549, 0.723], ["O", 0.7949, 0.8843, 0.7943], ["O", 0.9878, 0.8278, 0.7121], ["O", 0.3496, 0.6515, 0.9574], ["O", 0.125, 0.4148, 0.7868], ["O", 0.5919, 0.6737, 0.6971], ["Ho", 0.1758, 0.9545, 0.6834], ["Al", 0.909, 0.4584, 0.8103], ["O", 0.0056, 0.5277, 0.9566], ["Ho", 0.2094, 0.8596, 0.806], ["O", 0.1724, 0.8005, 0.6556], ["O", 0.8658, 0.3927, 0.7493], ["Al", 0.7273, 0.8891, 0.8298], ["Ho", 0.964, 0.1859, 0.9384], ["Ho", 0.5547, 0.8864, 0.9267], ["O", 0.6799, 0.5634, 0.8975], ["O", 0.0062, 0.2209, 0.8933], ["Ho", 0.5788, 0.4714, 0.7639], ["Ho", 0.6569, 0.9838, 0.686], ["O", 0.9932, 0.4927, 0.6501], ["Ho", 0.1927, 0.68, 0.9299], ["O", 0.8434, 0.7028, 0.9598], ["Ho", 0.9285, 0.934, 0.7507], ["O", 0.3605, 0.6625, 0.6542], ["Al", 0.7255, 0.2396, 0.7631], ["Al", 0.7077, 0.7306, 0.8869], ["O", 0.4752, 0.4805, 0.9625], ["Ho", 0.5427, 0.108, 0.8096], ["Ho", 0.4625, 0.3256, 0.9293], ["O", 0.5205, 0.0211, 0.657], ["O", 0.2025, 0.839, 0.961], ["Ho", 0.5607, 0.8432, 0.7754], ["O", 0.7109, 0.1901, 0.7093], ["O", 0.1729, 0.3298, 0.655], ["O", 0.2092, 0.6762, 0.8291], ["O", 0.1603, 0.3506, 0.9613], ["O", 0.6659, 0.3457, 0.9577], ["O", 0.9781, 0.9991, 0.9588], ["Ho", 0.0312, 0.6209, 0.8657], ["O", 0.4955, 0.5013, 0.6508], ["O", 0.3406, 0.3287, 0.7688], ["Ho", 0.3421, 0.3032, 0.8187], ["O", 0.6804, 0.8431, 0.9598], ["O", 0.6898, 0.3526, 0.6534], ["O", 0.3398, 0.1059, 0.8012], ["O", 0.8523, 0.4302, 0.8895], ["O", 0.8273, 0.1312, 0.6552], ["O", 0.6794, 0.0661, 0.7721], ["Ho", 0.953, 0.1958, 0.8054], ["Ho", 0.8227, 0.7932, 0.6819], ["O", 0.027, 0.3514, 0.7068], ["O", 0.3344, 0.4202, 0.9144], ["O", 0.0666, 0.8756, 0.7726], ["O", 0.3433, 0.1642, 0.6579], ["O", 0.4834, 0.825, 0.722], ["O", 0.8326, 0.9723, 0.7076], ["O", 0.3059, 0.1529, 0.9571], ["O", 0.0116, 0.146, 0.7645], ["O", 0.1915, 0.0436, 0.8926], ["O", 0.5688, 0.244, 0.7664], ["Al", 0.8245, 0.8394, 0.946], ["O", 0.5537, 0.8359, 0.8229], ["Ho", 0.5385, 0.1987, 0.6849], ["Ho", 0.394, 0.7555, 0.8598], ["Ho", 0.6433, 0.4185, 0.8582], ["O", 0.1955, 0.5765, 0.8872], ["O", 0.3881, 0.9456, 0.8404], ["Ho", 0.1663, 0.5733, 0.6824], ["Ho", 0.0168, 0.9972, 0.8634], ["Al", 0.3278, 0.4833, 0.9487], ["O", 0.5685, 0.764, 0.8894], ["Al", 0.3432, 0.8546, 0.7323], ["O", 0.8188, 0.2158, 0.9635], ["O", 0.6604, 0.8204, 0.6514], ["O", 0.8343, 0.6466, 0.6514]]}, "structure_after_r2scan": {"lattice_angstrom": [[9.567, 5.524, 0.0], [-9.567, 5.524, 0.0], [0.0, 0.0, 45.721]], "sites_fractional": [["Ga", 0.0028, 0.4951, 0.6112], ["Ga", 0.1676, 0.8257, 0.6163], ["Ga", 0.002, 0.9938, 0.6156], ["Ga", 0.1682, 0.3307, 0.6154], ["Ga", 0.3357, 0.6647, 0.6137], ["Ga", 0.3341, 0.1614, 0.6166], ["Ga", 0.4994, 0.4933, 0.6112], ["Ga", 0.6696, 0.834, 0.6112], ["Ga", 0.5013, 0.9994, 0.6169], ["Ga", 0.6686, 0.33, 0.6132], ["Ga", 0.8344, 0.6633, 0.6118], ["Ga", 0.8326, 0.1605, 0.6158], ["N", 0.1704, 0.6636, 0.5996], ["N", 0.334, 0.9964, 0.6015], ["N", 0.1686, 0.1628, 0.6015], ["N", 0.3322, 0.4966, 0.5993], ["N", 0.5006, 0.8339, 0.6002], ["N", 0.4994, 0.326, 0.6], ["N", 0.6671, 0.6638, 0.5988], ["N", 0.8385, 0.9978, 0.5998], ["N", 0.6682, 0.1631, 0.6005], ["N", 0.8344, 0.4963, 0.5986], ["N", 0.0032, 0.8302, 0.6001], ["N", 0.9999, 0.3256, 0.6001], ["Ga", 0.1677, 0.6673, 0.557], ["Ga", 0.3337, 0.9997, 0.5583], ["Ga", 0.1672, 0.1662, 0.5581], ["Ga", 0.3321, 0.4994, 0.5569], ["Ga", 0.4994, 0.8341, 0.5573], ["Ga", 0.4994, 0.3312, 0.5571], ["Ga", 0.6669, 0.6665, 0.5563], ["Ga", 0.8351, 0.0007, 0.5572], ["Ga", 0.6668, 0.1655, 0.5577], ["Ga", 0.8331, 0.4993, 0.5563], ["Ga", 0.0014, 0.8339, 0.5574], ["Ga", 0.9999, 0.3313, 0.5573], ["N", 0.0, 0.5, 0.5429], ["N", 0.1667, 0.8333, 0.5429], ["N", 0.0, 0.0, 0.5429], ["N", 0.1667, 0.3333, 0.5429], ["N", 0.3333, 0.6667, 0.5429], ["N", 0.3333, 0.1667, 0.5429], ["N", 0.5, 0.5, 0.5429], ["N", 0.6667, 0.8333, 0.5429], ["N", 0.5, 0.0, 0.5429], ["N", 0.6667, 0.3333, 0.5429], ["N", 0.8333, 0.6667, 0.5429], ["N", 0.8333, 0.1667, 0.5429], ["Ga", 0.0, 0.5, 0.5001], ["Ga", 0.1667, 0.8333, 0.5001], ["Ga", 0.0, 0.0, 0.5001], ["Ga", 0.1667, 0.3333, 0.5001], ["Ga", 0.3333, 0.6667, 0.5001], ["Ga", 0.3333, 0.1667, 0.5001], ["Ga", 0.5, 0.5, 0.5001], ["Ga", 0.6667, 0.8333, 0.5001], ["Ga", 0.5, 0.0, 0.5001], ["Ga", 0.6667, 0.3333, 0.5001], ["Ga", 0.8333, 0.6667, 0.5001], ["Ga", 0.8333, 0.1667, 0.5001], ["N", 0.1667, 0.6667, 0.4861], ["N", 0.3333, 1.0, 0.4861], ["N", 0.1667, 0.1667, 0.4861], ["N", 0.3333, 0.5, 0.4861], ["N", 0.5, 0.8333, 0.4861], ["N", 0.5, 0.3333, 0.4861], ["N", 0.6667, 0.6667, 0.4861], ["N", 0.8333, 1.0, 0.4861], ["N", 0.6667, 0.1667, 0.4861], ["N", 0.8333, 0.5, 0.4861], ["N", 0.0, 0.8333, 0.4861], ["N", 1.0, 0.3333, 0.4861], ["Ga", 0.1667, 0.6667, 0.4433], ["Ga", 0.3333, 1.0, 0.4433], ["Ga", 0.1667, 0.1667, 0.4433], ["Ga", 0.3333, 0.5, 0.4433], ["Ga", 0.5, 0.8333, 0.4433], ["Ga", 0.5, 0.3333, 0.4433], ["Ga", 0.6667, 0.6667, 0.4433], ["Ga", 0.8333, 1.0, 0.4433], ["Ga", 0.6667, 0.1667, 0.4433], ["Ga", 0.8333, 0.5, 0.4433], ["Ga", 0.0, 0.8333, 0.4433], ["Ga", 1.0, 0.3333, 0.4433], ["N", 0.0, 0.5, 0.4293], ["N", 0.1667, 0.8333, 0.4293], ["N", 0.0, 0.0, 0.4293], ["N", 0.1667, 0.3333, 0.4293], ["N", 0.3333, 0.6667, 0.4293], ["N", 0.3333, 0.1667, 0.4293], ["N", 0.5, 0.5, 0.4293], ["N", 0.6667, 0.8333, 0.4293], ["N", 0.5, 0.0, 0.4293], ["N", 0.6667, 0.3333, 0.4293], ["N", 0.8333, 0.6667, 0.4293], ["N", 0.8333, 0.1667, 0.4293], ["Ga", 0.0, 0.5, 0.3864], ["Ga", 0.1667, 0.8333, 0.3864], ["Ga", 0.0, 0.0, 0.3864], ["Ga", 0.1667, 0.3333, 0.3864], ["Ga", 0.3333, 0.6667, 0.3864], ["Ga", 0.3333, 0.1667, 0.3864], ["Ga", 0.5, 0.5, 0.3864], ["Ga", 0.6667, 0.8333, 0.3864], ["Ga", 0.5, 0.0, 0.3864], ["Ga", 0.6667, 0.3333, 0.3864], ["Ga", 0.8333, 0.6667, 0.3864], ["Ga", 0.8333, 0.1667, 0.3864], ["N", 0.1667, 0.6667, 0.3724], ["N", 0.3333, 1.0, 0.3724], ["N", 0.1667, 0.1667, 0.3724], ["N", 0.3333, 0.5, 0.3724], ["N", 0.5, 0.8333, 0.3724], ["N", 0.5, 0.3333, 0.3724], ["N", 0.6667, 0.6667, 0.3724], ["N", 0.8333, 1.0, 0.3724], ["N", 0.6667, 0.1667, 0.3724], ["N", 0.8333, 0.5, 0.3724], ["N", 0.0, 0.8333, 0.3724], ["N", 1.0, 0.3333, 0.3724], ["H", 0.3333, 1.0, 0.3501], ["H", 0.1667, 0.1667, 0.3501], ["H", 0.3333, 0.5, 0.3501], ["H", 0.5, 0.8333, 0.3501], ["H", 0.6667, 0.6667, 0.3501], ["H", 0.6667, 0.1667, 0.3501], ["H", 0.8333, 0.5, 0.3501], ["H", 0.0, 0.8333, 0.3501], ["H", 1.0, 0.3333, 0.3501], ["Ga", 0.0002, 0.5041, 0.9962], ["Ga", 0.1712, 0.8354, 0.9999], ["Ga", 0.998, 0.0043, 0.0012], ["Ga", 0.1619, 0.3358, 0.0017], ["Ga", 0.3338, 0.6679, 0.9989], ["Ga", 0.334, 0.1717, 0.9978], ["Ga", 0.5001, 0.5022, 0.0012], ["Ga", 0.6654, 0.8372, 0.9997], ["Ga", 0.5, 0.006, 0.9991], ["Ga", 0.6668, 0.3394, 0.9985], ["Ga", 0.8341, 0.6717, 0.9997], ["Ga", 0.826, 0.1764, 0.0017], ["N", 0.1676, 0.6671, 0.0132], ["N", 0.3342, 0.0058, 0.0135], ["N", 0.1658, 0.1692, 0.0135], ["N", 0.3319, 0.5024, 0.0144], ["N", 0.4986, 0.8361, 0.0128], ["N", 0.4997, 0.3351, 0.0137], ["N", 0.6671, 0.6713, 0.0139], ["N", 0.8318, 0.0068, 0.0135], ["N", 0.6607, 0.1726, 0.0151], ["N", 0.8346, 0.505, 0.0126], ["N", 0.0024, 0.8384, 0.0133], ["N", 0.9977, 0.3396, 0.0143], ["Ga", 0.1664, 0.6659, 0.056], ["Ga", 0.3339, 0.0013, 0.0562], ["Ga", 0.1674, 0.1671, 0.0566], ["Ga", 0.3332, 0.5008, 0.0569], ["Ga", 0.4994, 0.8337, 0.0562], ["Ga", 0.5001, 0.3327, 0.0564], ["Ga", 0.6669, 0.6672, 0.0567], ["Ga", 0.833, 0.001, 0.0567], ["Ga", 0.6651, 0.1675, 0.0571], ["Ga", 0.8338, 0.5001, 0.0558], ["Ga", 0.0007, 0.8337, 0.0565], ["Ga", 0.9997, 0.3351, 0.0567], ["N", 0.0, 0.5, 0.0708], ["N", 0.1667, 0.8333, 0.0708], ["N", 0.0, 0.0, 0.0708], ["N", 0.1667, 0.3333, 0.0708], ["N", 0.3333, 0.6667, 0.0708], ["N", 0.3333, 0.1667, 0.0708], ["N", 0.5, 0.5, 0.0708], ["N", 0.6667, 0.8333, 0.0708], ["N", 0.5, 0.0, 0.0708], ["N", 0.6667, 0.3333, 0.0708], ["N", 0.8333, 0.6667, 0.0708], ["N", 0.8333, 0.1667, 0.0708], ["Ga", 0.0, 0.5, 0.1136], ["Ga", 0.1667, 0.8333, 0.1136], ["Ga", 0.0, 0.0, 0.1136], ["Ga", 0.1667, 0.3333, 0.1136], ["Ga", 0.3333, 0.6667, 0.1136], ["Ga", 0.3333, 0.1667, 0.1136], ["Ga", 0.5, 0.5, 0.1136], ["Ga", 0.6667, 0.8333, 0.1136], ["Ga", 0.5, 0.0, 0.1136], ["Ga", 0.6667, 0.3333, 0.1136], ["Ga", 0.8333, 0.6667, 0.1136], ["Ga", 0.8333, 0.1667, 0.1136], ["N", 0.1667, 0.6667, 0.1276], ["N", 0.3333, 1.0, 0.1276], ["N", 0.1667, 0.1667, 0.1276], ["N", 0.3333, 0.5, 0.1276], ["N", 0.5, 0.8333, 0.1276], ["N", 0.5, 0.3333, 0.1276], ["N", 0.6667, 0.6667, 0.1276], ["N", 0.8333, 1.0, 0.1276], ["N", 0.6667, 0.1667, 0.1276], ["N", 0.8333, 0.5, 0.1276], ["N", 0.0, 0.8333, 0.1276], ["N", 1.0, 0.3333, 0.1276], ["Ga", 0.1667, 0.6667, 0.1704], ["Ga", 0.3333, 1.0, 0.1704], ["Ga", 0.1667, 0.1667, 0.1704], ["Ga", 0.3333, 0.5, 0.1704], ["Ga", 0.5, 0.8333, 0.1704], ["Ga", 0.5, 0.3333, 0.1704], ["Ga", 0.6667, 0.6667, 0.1704], ["Ga", 0.8333, 1.0, 0.1704], ["Ga", 0.6667, 0.1667, 0.1704], ["Ga", 0.8333, 0.5, 0.1704], ["Ga", 0.0, 0.8333, 0.1704], ["Ga", 1.0, 0.3333, 0.1704], ["N", 0.0, 0.5, 0.1844], ["N", 0.1667, 0.8333, 0.1844], ["N", 0.0, 0.0, 0.1844], ["N", 0.1667, 0.3333, 0.1844], ["N", 0.3333, 0.6667, 0.1844], ["N", 0.3333, 0.1667, 0.1844], ["N", 0.5, 0.5, 0.1844], ["N", 0.6667, 0.8333, 0.1844], ["N", 0.5, 0.0, 0.1844], ["N", 0.6667, 0.3333, 0.1844], ["N", 0.8333, 0.6667, 0.1844], ["N", 0.8333, 0.1667, 0.1844], ["Ga", 0.0, 0.5, 0.2272], ["Ga", 0.1667, 0.8333, 0.2272], ["Ga", 0.0, 0.0, 0.2272], ["Ga", 0.1667, 0.3333, 0.2272], ["Ga", 0.3333, 0.6667, 0.2272], ["Ga", 0.3333, 0.1667, 0.2272], ["Ga", 0.5, 0.5, 0.2272], ["Ga", 0.6667, 0.8333, 0.2272], ["Ga", 0.5, 0.0, 0.2272], ["Ga", 0.6667, 0.3333, 0.2272], ["Ga", 0.8333, 0.6667, 0.2272], ["Ga", 0.8333, 0.1667, 0.2272], ["N", 0.1667, 0.6667, 0.2412], ["N", 0.3333, 1.0, 0.2412], ["N", 0.1667, 0.1667, 0.2412], ["N", 0.3333, 0.5, 0.2412], ["N", 0.5, 0.8333, 0.2412], ["N", 0.5, 0.3333, 0.2412], ["N", 0.6667, 0.6667, 0.2412], ["N", 0.8333, 1.0, 0.2412], ["N", 0.6667, 0.1667, 0.2412], ["N", 0.8333, 0.5, 0.2412], ["N", 0.0, 0.8333, 0.2412], ["N", 1.0, 0.3333, 0.2412], ["H", 0.3333, 1.0, 0.2635], ["H", 0.1667, 0.1667, 0.2635], ["H", 0.3333, 0.5, 0.2635], ["H", 0.5, 0.8333, 0.2635], ["H", 0.6667, 0.6667, 0.2635], ["H", 0.6667, 0.1667, 0.2635], ["H", 0.8333, 0.5, 0.2635], ["H", 0.0, 0.8333, 0.2635], ["H", 1.0, 0.3333, 0.2635], ["Ho", 0.2024, 0.376, 0.8763], ["Al", 0.6496, 0.1812, 0.9407], ["O", 0.3733, 0.8656, 0.9018], ["O", 0.3636, 0.873, 0.7713], ["O", 0.1742, 0.1702, 0.7114], ["O", 0.1164, 0.1823, 0.8377], ["Ho", 0.9697, 0.6443, 0.7431], ["O", 0.7201, 0.0988, 0.914], ["O", 0.572, 0.4461, 0.8126], ["O", 0.4124, 0.2843, 0.865], ["O", 0.4806, 0.314, 0.7166], ["O", 0.998, 0.6087, 0.7899], ["Ho", 0.3968, 0.074, 0.8774], ["Ho", 0.8447, 0.5364, 0.9284], ["Ho", 0.161, 0.9857, 0.9368], ["O", 0.8407, 0.5263, 0.8342], ["O", 0.826, 0.0486, 0.8443], ["O", 0.53, 0.0223, 0.9595], ["Al", 0.1793, 0.5048, 0.8188], ["Al", 0.8458, 0.5015, 0.6639], ["O", 0.7617, 0.7679, 0.8499], ["Ho", 0.1644, 0.331, 0.7469], ["O", 0.0074, 0.4045, 0.8372], ["Ho", 0.8077, 0.2155, 0.873], ["O", 0.0383, 0.8263, 0.8392], ["O", 0.1806, 0.6997, 0.7211], ["Ho", 0.3462, 0.3433, 0.6847], ["Ho", 0.3489, 0.1414, 0.7527], ["Al", 0.5109, 0.6562, 0.6632], ["O", 0.5065, 0.6293, 0.7589], ["Ho", 0.9992, 0.1592, 0.6824], ["O", 0.881, 0.5023, 0.701], ["Al", 0.8628, 0.343, 0.7144], ["O", 0.3094, 0.5025, 0.7109], ["O", 0.7928, 0.2725, 0.8027], ["O", 0.3096, 0.4873, 0.8364], ["O", 0.5398, 0.1974, 0.9127], ["O", 0.0268, 0.7032, 0.9066], ["O", 0.8416, 0.8538, 0.9069], ["Ho", 0.8578, 0.7049, 0.8073], ["O", 0.3504, 0.0009, 0.716], ["O", 0.7827, 0.6417, 0.7611], ["O", 0.6114, 0.195, 0.8521], ["O", 0.0002, 0.9768, 0.6571], ["Al", 0.4641, 0.6483, 0.7237], ["O", 0.7817, 0.8697, 0.794], ["O", 0.9818, 0.8242, 0.713], ["O", 0.3415, 0.6481, 0.957], ["O", 0.1207, 0.4049, 0.7872], ["O", 0.5888, 0.67, 0.6978], ["Ho", 0.1706, 0.9565, 0.6848], ["Al", 0.9083, 0.4498, 0.8095], ["O", 0.0061, 0.53, 0.9563], ["Ho", 0.1982, 0.8487, 0.806], ["O", 0.1692, 0.8111, 0.6557], ["O", 0.8573, 0.3835, 0.7507], ["Al", 0.7203, 0.8805, 0.8297], ["Ho", 0.9578, 0.1838, 0.938], ["Ho", 0.5545, 0.8847, 0.926], ["O", 0.665, 0.5486, 0.8981], ["O", 0.9996, 0.2256, 0.8938], ["Ho", 0.5719, 0.4636, 0.7645], ["Ho", 0.6548, 0.9819, 0.6862], ["O", 0.993, 0.4944, 0.6512], ["Ho", 0.1917, 0.6865, 0.9286], ["O", 0.8366, 0.6955, 0.9592], ["Ho", 0.9177, 0.9232, 0.7515], ["O", 0.355, 0.6579, 0.6552], ["Al", 0.721, 0.2325, 0.7659], ["Al", 0.6952, 0.7183, 0.8865], ["O", 0.4724, 0.4843, 0.9618], ["Ho", 0.5299, 0.0877, 0.8103], ["Ho", 0.4787, 0.3481, 0.9263], ["O", 0.519, 0.0194, 0.6572], ["O", 0.1955, 0.8418, 0.9602], ["Ho", 0.5515, 0.8354, 0.7757], ["O", 0.706, 0.1844, 0.7081], ["O", 0.1684, 0.328, 0.656], ["O", 0.2058, 0.6692, 0.8289], ["O", 0.154, 0.345, 0.961], ["O", 0.6662, 0.3464, 0.9571], ["O", 0.9806, 0.9985, 0.9578], ["Ho", 0.0246, 0.6072, 0.865], ["O", 0.49, 0.4977, 0.6514], ["O", 0.3351, 0.3192, 0.7696], ["Ho", 0.3389, 0.295, 0.8192], ["O", 0.6846, 0.8459, 0.959], ["O", 0.6869, 0.3505, 0.654], ["O", 0.3337, 0.0958, 0.8018], ["O", 0.8422, 0.42, 0.8886], ["O", 0.8246, 0.1264, 0.6553], ["O", 0.6666, 0.0556, 0.7721], ["Ho", 0.9578, 0.1905, 0.807], ["Ho", 0.8202, 0.793, 0.6824], ["O", 0.021, 0.345, 0.7082], ["O", 0.328, 0.4159, 0.9138], ["O", 0.0526, 0.8614, 0.7732], ["O", 0.3414, 0.1639, 0.6584], ["O", 0.478, 0.8181, 0.7228], ["O", 0.8298, 0.9703, 0.708], ["O", 0.3202, 0.1714, 0.9573], ["O", 0.0092, 0.1349, 0.766], ["O", 0.1842, 0.0363, 0.8923], ["O", 0.5651, 0.2387, 0.7686], ["Al", 0.8267, 0.8364, 0.9448], ["O", 0.5493, 0.8433, 0.8234], ["Ho", 0.5347, 0.1942, 0.6849], ["Ho", 0.3867, 0.7538, 0.8601], ["Ho", 0.6406, 0.4079, 0.8575], ["O", 0.1934, 0.5743, 0.887], ["O", 0.3734, 0.9358, 0.8414], ["Ho", 0.1622, 0.5603, 0.6842], ["Ho", 0.0085, 0.9827, 0.8635], ["Al", 0.3205, 0.4796, 0.948], ["O", 0.5583, 0.7554, 0.8895], ["Al", 0.3368, 0.8473, 0.7326], ["O", 0.8138, 0.2133, 0.9628], ["O", 0.6567, 0.8171, 0.652], ["O", 0.8316, 0.6449, 0.6523]]}, "definitions": "The barrier for holes is the channel's valence edge less the insulator's, and that for electrons is the insulator's conduction edge less the channel's. By our own rule, the glass's valence edge passes over one filled level for every 20 anions, which in oxides usually puts it 0.2 to 0.7 eV under the highest, and with nitrogen can put it further. Its conduction edge passes over up to as many empty levels that are spread over fewer than ten atoms.", "run_times": ["r²SCAN and HSE06 on the channel's crystal in our DFT code (4 atoms): 11 s on 16 vCPUs (Intel Xeon).", "melt, quench and vibrations of the glass with PET-MAD, 6 runs (100 atoms): 816 to 1,020 s each on 4 vCPUs (Intel Xeon).", "r²SCAN relaxation of the glass in our DFT code, 6 runs (100 atoms): 86 to 405 s each on 16 vCPUs (AMD EPYC).", "levels of the glass in our DFT code, once with HSE06 and twice with dielectric-dependent PBE0, 6 runs (100 atoms): 172 to 600 s each on 16 vCPUs (AMD EPYC, Intel Xeon).", "melt and quench of the insulator on the channel with PET-MAD, 10 runs (287 atoms): 659 to 1,986 s each on 16 vCPUs (AMD EPYC, Intel Xeon).", "r²SCAN relaxation of the stack in our DFT code, 10 runs (377 atoms): 459 to 1,254 s each on 16 vCPUs (AMD EPYC, Intel Xeon)."]}